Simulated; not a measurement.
{"formula": "BaSb2", "space_group": "P2_1/m", "property": "Mössbauer parameters", "of": {"nucleus": "121Sb"}, "method": {"name": "r²SCAN+rVV10", "program": "dft", "known_error": "In our tests its isomer shifts missed 16 measured ones by 0.5 mm/s on average, and its quadrupole couplings missed 83 measured ones of various elements, three of them Sb's, by 10% in the median."}, "notes": ["The parameters are for atoms at rest. Velocities are for the γ ray of 37.13 keV. The coupling is eQVzz, for the ground level's tabulated quadrupole moment Q of −543 mb (Stone, IAEA, INDC(NDS)-0833, 2021). A site's number counts its element's sites in the structure's order.", "The isomer shift is against InSb, from the density at the nucleus by a straight line that is fitted to the measured shifts of 16 sites. In our tests that line put InSb itself at +0.47 mm/s, and not at zero. How well it ranks similar crystals hasn't been tested.", "Spin–orbit coupling is left out, which can move the gradients at and beside Sb. In our tests it moved some heavy elements' by next to nothing, and Bi's in Bi₂Se₃ by over half."], "caution": "The crystal's structure or ground state is in some doubt; see the notes after the results.", "structure": {"cell": {"a": 11.649, "b": 4.386, "c": 12.634, "beta": 100.28}, "sites": [["Ba", "2e", 0.0537, 0.25, 0.2675], ["Ba", "2e", 0.3838, 0.25, 0.5978], ["Ba", "2e", 0.7178, 0.25, 0.9358], ["Sb", "2e", 0.0532, 0.25, 0.9497], ["Sb", "2e", 0.071, 0.25, 0.5501], ["Sb", "2e", 0.4033, 0.25, 0.8796], ["Sb", "2e", 0.3911, 0.25, 0.2799], ["Sb", "2e", 0.7165, 0.25, 0.6207], ["Sb", "2e", 0.7398, 0.25, 0.219]], "relaxed_in": "r²SCAN+rVV10", "starting_structure": "a measured one from the Crystallography Open Database"}, "values": {"sites": {"Sb1": {"isomer_shift_mm_per_s": -1.0, "quadrupole_coupling_mm_per_s": 19.95, "Vzz_1e21_V_per_m2": -45.5, "asymmetry": 0.14, "Vzz_axis": "at 90° to its shortest bond (to Sb)"}, "Sb2": {"isomer_shift_mm_per_s": -1.04, "quadrupole_coupling_mm_per_s": 18.41, "Vzz_1e21_V_per_m2": -42.0, "asymmetry": 0.4, "Vzz_axis": "at 90° to its shortest bond (to Sb)"}, "Sb3": {"isomer_shift_mm_per_s": -1.04, "quadrupole_coupling_mm_per_s": 17.64, "Vzz_1e21_V_per_m2": -40.2, "asymmetry": 0.43, "Vzz_axis": "at 89° to its shortest bond (to Sb)"}, "Sb4": {"isomer_shift_mm_per_s": -1.13, "quadrupole_coupling_mm_per_s": 20.57, "Vzz_1e21_V_per_m2": -46.9, "asymmetry": 0.11, "Vzz_axis": "at 90° to its shortest bond (to Sb)"}, "Sb5": {"isomer_shift_mm_per_s": -0.87, "quadrupole_coupling_mm_per_s": 19.31, "Vzz_1e21_V_per_m2": -44.0, "asymmetry": 0.16, "Vzz_axis": "at 90° to its shortest bond (to Sb)"}, "Sb6": {"isomer_shift_mm_per_s": -1.11, "quadrupole_coupling_mm_per_s": 18.36, "Vzz_1e21_V_per_m2": -41.9, "asymmetry": 0.41, "Vzz_axis": "at 90° to its shortest bond (to Sb)"}}, "mean_isomer_shift_mm_per_s": -1.03}, "ground_state": {"method": "r²SCAN+rVV10", "program": "dft", "energy_above_hull_meV_per_atom": 0, "magnetic_order": "none"}, "notes_on_the_results": {"notes": ["By Löwdin's projections, Sb1's valence shell holds 1.63 s and 3.43 p electrons, of which the p orbital along the axis of Vzz holds 1.45 electrons, and the two across it 0.99 each on average; Sb4's valence shell holds 1.63 s and 3.41 p electrons, of which the p orbital along the axis of Vzz holds 1.45 electrons, and the two across it 0.98 each on average; Sb5's valence shell holds 1.62 s and 3.45 p electrons, of which the p orbital along the axis of Vzz holds 1.45 electrons, and the two across it 1.00 each on average. These counts move charge from anions to cations, so they compare only between sites with like neighbours, and to about 0.03 electron. In our tests such counts followed large changes of a gradient, but not always those of about 10%. In a few test crystals an s electron was worth about −19 mm/s of shift, and a p electron +1.", "The remaining notes are on the crystal's structure and ground state.", "Learned potentials relaxed some other structures of this formula and put them higher, and DFT didn't calculate them, so one may still be lower.", "The ground state's bands, in r²SCAN+rVV10, touch or overlap only slightly, and that functional can close a real gap."]}, "run_times": {"this_property": ["r²SCAN+rVV10 single point with electric field gradients, 2 runs (18 atoms): 22 s (140 k-points) and 46 s (300 k-points) on 16 vCPUs (AMD EPYC).", "r²SCAN+rVV10 single point (18 atoms, 140 k-points): 44 s on 16 vCPUs (AMD EPYC).", "Together these used 30 vCPU-minutes."]}}